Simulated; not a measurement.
{"formula": "Sc6CuSb2", "space_group": "P-62m", "property": "a calculation that gave no result", "of": {"calculation": "magnetocrystalline anisotropy", "settings": {"functional": "r2SCAN", "self-consistent": false}}, "method": {"name": "magnetocrystalline anisotropy, for the crystal as relaxed in r²SCAN", "program": "dft"}, "notes": ["The remaining notes are on the crystal's structure and ground state.", "r²SCAN can give a metal moments that are too large, or that the real one lacks, and can choose the wrong order."], "structure": {"cell": {"a": 7.668, "c": 3.951}, "sites": [["Sc", "3f", 0.4022, 0, 0], ["Sc", "3g", 0.7616, 0, 0.5], ["Cu", "1a", 0, 0, 0], ["Sb", "2d", "1/3", "2/3", 0.5]], "relaxed_in": "r²SCAN", "starting_structure": "a calculated one from the Alexandria database"}, "ground_state": {"method": "r²SCAN", "program": "dft", "energy_above_hull_meV_per_atom": 22, "magnetic_order": "ferromagnetic"}, "notes_on_the_results": {"notes": ["The anisotropy is not settled, since the spins' response to spin–orbit coupling could not be solved."]}, "run_times": {"this_calculation": ["r²SCAN single point with force-theorem magnetic anisotropy, stopped by an error (9 atoms, 250 k-points, spin-polarised): 49 s on 16 vCPUs (AMD EPYC)."]}}